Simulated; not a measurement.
{"formula": "PtSe2", "space_group": "P-3m1", "property": "the optical frequencies, with the atoms that move in each", "method": {"name": "lattice dynamics at Γ, starting from the crystal as relaxed in rVV10", "program": "VASP 6.6.1", "run_in": "rVV10", "as_run": ["VASP calculated the vibrations at Γ from displacements in rVV10, for the relaxed crystal."], "in_general": "The harmonic frequencies at the zone centre of the primitive cell are calculated in the ground state's own method and magnetic order, for a metal or an insulator. They leave out the longitudinal shift, anharmonicity and the rest of the zone, so they can't show that a crystal is stable. Against 15 or more crystals' measurements, r²SCAN's and HSE06's highest frequency was typically 2 or 3% off, more if soft. Our DFT code gives the force constants, or VASP the forces on displaced atoms, from which our own scripts take them. The scripts impose the crystal's symmetry and the acoustic sum rule, and find the modes."}, "notes": ["VASP calculated the vibrations at Γ from displacements in rVV10, for the relaxed crystal."], "structure": {"cell": {"a": 3.833, "c": 5.168}, "sites": [["Pt", "1a", 0, 0, 0], ["Se", "2d", "1/3", "2/3", 0.2556]], "relaxed_in": "rVV10", "starting_structure": "a measured one from the Crystallography Open Database"}, "values": {"lowest_optical_vibration_at_Γ_in_cm⁻¹": 151, "highest_vibration_at_Γ_without_the_longitudinal_shift_in_cm⁻¹": 205}, "notes_on_the_results": {"notes": ["Optical vibrations at Γ in cm⁻¹, each with the element that has the largest share of its kinetic energy: 151 (×2, 100% Se), 190 (100% Se), 195 (×2, 55% Se), 205 (55% Se).", "Each element's frequency in cm⁻¹, if one of its atoms moved in every primitive cell, all in step, with the other atoms held, as a root mean square over sites and directions: Pt 133 and Se 156. That leaves out the forces between an atom and its own copies, the nearest 3.8 Å away, so an atom that moved alone could be far faster. The root mean square of all the frequencies at Γ, with the three acoustic ones as zero, is 149 cm⁻¹."]}, "run_times": {"this_calculation": ["VASP, rVV10 forces in one displaced cell for Γ phonons, 3 runs (3 atoms, 3,757 k-points): 2.5 to 6.8 min each on 16 vCPUs (AMD EPYC), summing to 12 min."]}}